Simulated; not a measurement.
{"formula": "Nb4Co5As5", "space_group": "I-4", "property": "relaxed structure and formation energy", "method": {"name": "r²SCAN", "program": "dft", "known_error": "On compounds other than oxides and halides in our tests, it missed measured formation enthalpies by 0.06 eV per atom and volumes by 1.6% on average. Its competing phases and elements may have used any of our builds. Put on one zero, their energies agreed within 0.13 meV per atom in nine of ten, but about one magnetic run in fifty ended in another state."}, "notes": ["A learned potential took the relaxation's first steps, and DFT finished it. No distortion of lower symmetry was looked for, except any that an order of spins or orbitals brings, so the crystal may be unstable against one.", "The hull is built from a list of measured and predicted phases of these elements, in the same method. Most of those were relaxed by a learned potential and then loosely by DFT, which in a few left the potential's cell as it was.", "In our tests the cohesive energies of 22 transition metals missed by 0.4 eV per atom on average, and a compound carries its elements' errors in proportion.", "A label such as Co1 counts that element's sites, in the structure's order.", "The formation energy is relative to bcc Nb, ferromagnetic fcc Co (lower in r²SCAN than its usual form) and black As (not its usual form).", "Our list of phases has no other structure of this formula, so none was compared.", "r²SCAN puts the magnetic metals Cr, Fe and Co too low in energy beside many of their compounds, so one that has been made can seem unstable, most of all where that element is among its competing phases. In our tests, the formation energies of CoSb, Co₂P, Zr₂Co, HfCo₂, FeGe, FeSi and Cr₃Si lay about 0.1 to 0.2 eV per atom above measured ones, but those of Pt's alloys with Cr or Fe (CrPt₃, FePt, FePt₃ and Fe₃Pt) lay about as far below.", "The gap in r²SCAN is typically 20 to 30% too narrow, by our tests."], "structure": {"cell": {"a": 8.86, "c": 5.655}, "sites": [["Nb", "8g", 0.098, 0.2004, 0.2522], ["Co", "2a", 0, 0, 0], ["Co", "8g", 0.106, 0.7093, 0.4871], ["As", "2c", 0, 0.5, 0.25], ["As", "8g", 0.0944, 0.2127, 0.7516]], "relaxed_in": "r²SCAN", "before_relaxation": {"source": "a calculated one from the Open Quantum Materials Database", "space_group": "I-4", "cell": {"a": 8.922, "c": 5.698}, "sites": [["Nb", "8g", 0.0979, 0.2003, 0.252], ["Co", "2a", 0, 0, 0], ["Co", "8g", 0.1058, 0.7088, 0.4878], ["As", "2c", 0, 0.5, 0.25], ["As", "8g", 0.0942, 0.2128, 0.7516]]}}, "values": {"formation_energy_eV_per_atom": -0.504, "energy_above_hull_meV_per_atom": 0, "cohesive_energy_eV_per_atom": 5.05, "band_gap_eV": 1.26, "gap_is_direct": false, "least_direct_gap_eV": 1.34, "density_g_per_cm3": 7.79, "volume_Å3_per_atom": 15.85, "magnetic_order": "none", "dimensions_of_bonding": 3, "is_polar": false, "nearest_neighbours_Å": {"Nb–Co": 2.38, "Co–As": 2.4}, "neighbours": {"Nb": "4 Co at 2.38 to 2.44 Å and 6 As at 2.79 to 2.91 Å", "Co1": "4 Nb at 2.44 Å and 4 As at 2.49 Å [CoAs₄ tetrahedron]", "Co2": "3 Nb (1 at 2.38, 1 at 2.40 and 1 at 2.41 Å) and 4 As at 2.40 to 2.47 Å [CoAs₄ tetrahedron, angles 103 to 115°]", "As1": "4 Co at 2.47 Å and 4 Nb at 2.79 Å", "As2": "4 Co at 2.40 to 2.49 Å and 5 Nb (1 at 2.80, 3 at 2.83 and 1 at 2.91 Å)"}, "shortest_distances_of_other_pairs_Å": {"Co–Co": 3.88, "Nb–Nb": 3.95}, "lowest_mixture_of_other_formulas": [{"formula": "NbAs", "space_group": "I4_1md", "share_of_atoms": 0.571, "formation_energy_eV_per_atom": -0.792, "structure_is_from": "the Materials Project"}, {"formula": "Co", "share_of_atoms": 0.321}, {"formula": "CoAs2", "space_group": "P2_1/c", "share_of_atoms": 0.107, "formation_energy_eV_per_atom": -0.277, "structure_is_from": "the Materials Project"}], "energy_above_that_mixture_meV_per_atom": -21}, "notes_on_the_results": {"notes": ["Through its 6 As, Nb shares faces with 4 Co, edges with 9 Nb, and corners with 5 Nb (Nb–As–Nb 174 to 179°) and 12 Co. Through its 4 As, Co1 shares faces with 4 Nb, and corners with 8 Nb and 12 Co (Co–As–Co 105 to 109°). Through its 4 As, Co2 shares faces with 3 Nb, and corners with 10 Nb and 12 Co (Co–As–Co 105 to 120°).", "The relaxed crystal is itself among the listed phases, one from OQMD.", "No moments survive from a start with parallel spins.", "The band gap is indirect, from a point near k = (0, 0, 0.6) to the zone-boundary point k = (1, 0, 0). The least direct gap lies at a point near k = (0, 0, 0.67). Here k is in the reciprocal axes of the conventional cell."]}, "run_times": {"relaxation_and_ground_state": ["The learned potential PET-OMat, first guess at the structure, which DFT may not use (14 atoms): 9 s on 4 vCPUs (AMD EPYC).", "r²SCAN single point, 2 runs (14 atoms): 29 s (45 k-points, spin-polarised) and 31 s (180 k-points) on 4 vCPUs (AMD EPYC).", "r²SCAN relaxation (14 atoms, 45 k-points, 5 steps): 24 s on 4 vCPUs (AMD EPYC).", "r²SCAN single point with band energies, 3 runs (14 atoms, 45 k-points): from 23 s (bands at 17 k-points) to 38 s (bands at 43 k-points) on 4 vCPUs (AMD EPYC), summing to 89 s.", "Together these used 12 vCPU-minutes."]}}